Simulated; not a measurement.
{"title": "Cl* → Cl(g), at a surface In atom on InP(111)A-2×2", "sort": "desorption of a radical", "process": "epitaxy on InP from the vapour, or its doping, pretreatment or contamination", "equation": "Cl* → Cl(g)", "surface": "InP(111)A-2×2: one In vacancy in each 2×2 unit. It is clean but for the reacting site. The site is two bonded surface atoms (In and P), of which the first bears Cl and the second nothing. The step takes place at the first of those two atoms. In the equation, * marks a group on the surface.", "series": [{"series": "desorption of a radical, as the face changes (reaction: Cl* → Cl(g); crystal: InP; cover of the other sites: none; other atom's group: nothing; at a surface In atom)", "what_changes": "the face", "here": "(111)A-2×2"}, {"series": "desorption of a radical, as the reaction changes (crystal: InP; face: (111)A-2×2; cover of the other sites: none; other atom's group: nothing; at a surface In atom)", "what_changes": "the reaction", "here": "Cl* → Cl(g)"}, {"series": "desorption of a radical, as the crystal changes (reaction: Cl* → Cl(g); face: (111)A-2×2; cover of the other sites: none; other atom's group: nothing)", "what_changes": "the crystal", "here": "InP, at a surface In atom"}], "method": {"slab": "The slab has 8 atomic layers, and was built at the bulk's r²SCAN+rVV10 lattice constants. Its lowest two layers are held, as is the underside's ending of H on three dangling bonds in four. The top's reconstruction and cover were chosen, and weren't tested against others. For this record DFT relaxed all but the 33 held atoms of the slab's 103 (In₄₅P₄₈H₉Cl), in a periodic cell of 14.42 by 14.42 Å at 60° (1.80 nm²) that is 27.5 Å high.", "dft": "Plane-wave PAW DFT in our DFT code, with a cutoff of 510 eV (around which the plane waves fade out), a 2×2 mesh of k-points shifted from Γ by 0.5 and 0.5 of a step, Gaussian smearing of 0.02 eV and a dipole correction. Each gas is one molecule in a box, at the same cutoff. Structures were converged on r²SCAN+rVV10's own forces, to 0.03 eV/Å unless a doubt says otherwise, by our optimiser, in which a learned potential only chooses the next point. Each energy is then a single point with a search for lower electronic states, magnetic ones included. The values in HSE06-D3(BJ), rev-vdW-DF2, RPBE and ωB97M-V are such single points on r²SCAN+rVV10's structures, and not those methods' own minima or saddles. RPBE has no dispersion term, so can put a state that dispersion binds, as it does a large adsorbed molecule, far too high.", "search": "Where a state's sites or forms were searched, that was done with the potential PET-MAD (PET-MAD-S 1.6, learned from r²SCAN without spin), with D3(BJ) added. DFT relaxed the lowest few, and its lowest is given, passing over any that were seen to have split or swapped atoms. A lower form may exist.", "warnings": "The optimiser's points go through the program's interface for dynamics, which can warn of a trajectory's energy whenever the search jumps to an unrelated structure. A real change of electronic state at a given structure shows against its single point, and is then listed as a doubt."}, "known_errors": ["Too few measurements were found to check this sort of step. Against the measured barrier to methyl's desorption from GaAs(001), whose face and coverage needn't be ours, r²SCAN+rVV10 was 0.37 eV too low (19% of its size). On the same structures the error was 0.26 eV (13%) in HSE06-D3(BJ), 0.36 eV (18%) in rev-vdW-DF2, 0.74 eV (38%) in RPBE.", "On our structures, mostly of non-metals, VASP's single points repeated 133 of r²SCAN+rVV10's barriers to 0.008 eV on average (1% of their mean size), and 159 reaction energies to 0.012 eV (1%). A finer k-mesh moved such values by under 0.01 eV on average (under 1%), and by 0.17 eV at most.", "Energies are electronic ones, extrapolated to no smearing, with no zero-point, thermal or entropy terms and no spin–orbit coupling. They hold for this slab and coverage, and the slab's size wasn't varied for this case."], "values": [{"quantity": "desorption energy", "definition": "The energy that it takes to break the In–Cl bond and carry the radical to the gas, with the surface relaxed before and after. No path between the two was calculated.", "eV": {"r²SCAN+rVV10": 2.72, "HSE06-D3(BJ)": 2.44, "rev-vdW-DF2": 2.73, "RPBE": 2.49}, "agreement": "The slab's 3 methods with dispersion agree on the sign, and span 0.29 eV, or 11% of r²SCAN+rVV10's value. RPBE, without dispersion, has the same sign as r²SCAN+rVV10."}], "states": {"about": "All of these are r²SCAN+rVV10's, unless a key names another method. An atom's number is its place in the cell, and a bonded neighbour is any atom within about 1.3 times the sum of the covalent radii, which at a saddle can be a mere contact. Atoms' moments are Hirshfeld's. A slab's gap and edges are those of the whole thin slab at its k-points, surface states and underside included, so they aren't the material's own. Those points omit Γ, so they can overstate even the slab's gap, and serve only to compare states. The dipole is the whole cell's, and is positive where its positive end is on top.", "each": [{"state": "the surface before", "formula": "In₄₅P₄₈H₉Cl", "forms_relaxed_by_dft": 2, "bonded_neighbours_Å": {"In4": "Cl103 2.40, P17 2.56, P13 2.57, P14 2.62", "Cl103": "In4 2.40"}, "bader_charges_e": {"In4": 1.08, "Cl103": -0.67}, "gap_eV": {"r²SCAN+rVV10": 0.0, "HSE06-D3(BJ)": 0.05}, "dipole_e_Å": -0.66, "positions_Å": "In4 9.74 4.14 18.31; P13 10.67 1.83 17.70; P14 7.22 4.16 17.60; P17 10.67 6.45 17.69; Cl103 9.65 4.15 20.71"}, {"state": "the surface after", "formula": "In₄₅P₄₈H₉", "forms_relaxed_by_dft": 2, "bonded_neighbours_Å": {"In4": "P13 2.50, P17 2.50, P14 2.59"}, "bader_charges_e": {"In4": 0.82}, "gap_eV": {"r²SCAN+rVV10": 1.49, "HSE06-D3(BJ)": 1.88}, "band_edges_from_the_vacuum_eV": {"r²SCAN+rVV10": {"highest_filled": -4.51, "lowest_empty": -3.01}, "HSE06-D3(BJ)": {"highest_filled": -4.69, "lowest_empty": -2.81}}, "dipole_e_Å": 0.15, "positions_Å": "In4 9.79 4.16 17.79; P13 10.66 1.82 17.72; P14 7.21 4.16 17.61; P17 10.66 6.50 17.72"}, {"state": "Cl in the gas", "formula": "Cl", "bonded_neighbours_Å": {"Cl1": "none"}, "bader_charges_e": {"Cl1": 0.0}, "moments_muB": {"molecule": 1.0, "Cl1": 1.0}}]}, "run_times": ["relaxations with the learned potential PET-MAD and D3(BJ), 2 runs (102 to 103 atoms): 29 to 43 s each on 8 vCPUs (AMD EPYC).", "r²SCAN+rVV10 relaxation in our DFT code, with the learned potential PET-MAD choosing the steps, 4 runs (102 to 103 atoms): 113 to 2,492 s each on 16 vCPUs (AMD EPYC, Intel Xeon).", "r²SCAN+rVV10 single point in our DFT code, with a search for lower electronic states, 4 runs (102 to 103 atoms): 218 to 755 s each on 16 vCPUs (AMD EPYC, Intel Xeon).", "rev-vdW-DF2 single point in our DFT code, with a search for lower electronic states, 2 runs (102 to 103 atoms): 225 to 301 s each on 16 vCPUs (AMD EPYC, Intel Xeon).", "RPBE single point in our DFT code, with a search for lower electronic states, 2 runs (102 to 103 atoms): 191 to 442 s each on 16 vCPUs (Intel Xeon).", "HSE06-D3(BJ) single point in our DFT code, with a search for lower electronic states (103 atoms): 4,377 s on 32 vCPUs (AMD EPYC).", "HSE06-D3(BJ) single point in our DFT code, with a search for lower electronic states (102 atoms): 28 s on one H100.", "ωB97M-V single point in our DFT code, with a search for lower electronic states (102 atoms): 95 s on one H100.", "r²SCAN+rVV10 relaxation of a molecule in our DFT code, with the learned potential PET-MAD choosing the steps (1 atoms): 79 s on 8 vCPUs (AMD EPYC).", "r²SCAN+rVV10 single point of a molecule in our DFT code, with a search for lower electronic states (1 atoms): 112 s on 8 vCPUs (AMD EPYC).", "rev-vdW-DF2 single point of a molecule in our DFT code, with a search for lower electronic states (1 atoms): 89 s on 8 vCPUs (AMD EPYC).", "RPBE single point of a molecule in our DFT code, with a search for lower electronic states (1 atoms): 29 s on 8 vCPUs (AMD EPYC).", "HSE06-D3(BJ) single point of a molecule in our DFT code, with a search for lower electronic states (1 atoms): 28 s on 8 vCPUs (AMD EPYC).", "ωB97M-V single point of a molecule in our DFT code, with a search for lower electronic states (1 atoms): 81 s on 8 vCPUs (AMD EPYC)."]}